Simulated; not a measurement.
{"formula": "Pb2CdO2IBr", "space_group": "Cm", "property": "relaxed structure and formation energy", "method": {"name": "r²SCAN+rVV10", "program": "dft", "known_error": "On layered crystals in our tests, it missed measured formation enthalpies by 0.08 eV per atom and volumes by 1.9% on average. Its competing phases and elements may have used any of our builds. Put on one zero, their energies agreed within 0.13 meV per atom in nine of ten, but about one magnetic run in fifty ended in another state."}, "notes": ["A learned potential took the relaxation's first steps, and DFT finished it. No distortion of lower symmetry was looked for, except any that an order of spins or orbitals brings, so the crystal may be unstable against one.", "The values with spin–orbit coupling rest on a further run, with no atom moved. All the others leave it out. In our tests on four compounds of Pb, formation energies lay 0.12 eV per atom below measured enthalpies on average without the coupling, and 0.03 below with it.", "The hull is built from a list of measured and predicted phases of these elements, in the same method. Most of those were relaxed by a learned potential and then loosely by DFT, which in a few left the potential's cell as it was.", "Without spin–orbit coupling, which lowers free atoms of Tl, Pb, Bi and Po, the cohesive energy is too high.", "A label such as Pb1 counts that element's sites, in the structure's order.", "Our list of phases has no other structure of this formula, so none was compared.", "The gap of an oxide of Zn, Cd, In or tetravalent Sn in r²SCAN+rVV10 is often half the real one.", "With spin–orbit coupling a gap in r²SCAN+rVV10 is usually too narrow, so it needn't be nearer the real one than the gap without."], "values": {"formation_energy_eV_per_atom": -1.182, "energy_above_hull_meV_per_atom": 5, "cohesive_energy_eV_per_atom": 3.49, "band_gap_eV": 2.46, "gap_is_direct": false, "least_direct_gap_eV": 2.68, "density_g_per_cm3": 7.5, "volume_Å3_per_atom": 24.22, "magnetic_order": "none", "formation_energy_with_spin_orbit_eV_per_atom": -1.102, "band_gap_with_spin_orbit_eV": 2.22, "least_direct_gap_with_spin_orbit_eV": 2.4, "dimensions_of_bonding": 2, "is_polar": true, "nearest_neighbours_Å": {"Cd–O": 2.16, "Pb–O": 2.28, "Cd–Br": 2.86, "Cd–I": 3.08}, "neighbours": {"Pb1": "3 O (1 at 2.31 and 2 at 2.38 Å) and 3 I (1 at 3.46 and 2 at 3.53 Å)", "Pb2": "3 O (1 at 2.28 and 2 at 2.37 Å) and 3 Br (1 at 3.44 and 2 at 3.50 Å)", "Cd": "2 O at 2.16 Å (177° apart), 2 Br at 2.86 Å and 2 I at 3.08 Å [CdO₂Br₂I₂ octahedron, angles 80 to 96°]", "O1 and O2": "1 Cd at 2.16 Å and 3 Pb at 2.28 to 2.38 Å", "I": "2 Cd at 3.08 Å (80° apart) and 3 Pb (1 at 3.46 and 2 at 3.53 Å)", "Br": "2 Cd at 2.86 Å (87° apart) and 3 Pb (1 at 3.44 and 2 at 3.50 Å)"}, "shortest_distances_of_other_pairs_Å": {"Pb–Cd": 3.63, "Pb–Pb": 3.64, "Cd–Cd": 3.95}, "lowest_mixture_of_other_formulas": [{"formula": "Pb2CdO2Br2", "space_group": "C2/m", "share_of_atoms": 0.5, "formation_energy_eV_per_atom": -1.27, "structure_is_from": "OQMD"}, {"formula": "Pb2CdO2I2", "space_group": "C2/m", "share_of_atoms": 0.5, "formation_energy_eV_per_atom": -1.104, "structure_is_from": "OQMD"}], "energy_above_that_mixture_meV_per_atom": 5}, "structure": {"cell": {"a": 12.45, "b": 3.955, "c": 8.195, "beta": 122.82}, "sites": [["Pb", "2a", 0, 0, 0], ["Pb", "2a", 0.3805, 0, 0.561], ["Cd", "2a", 0.1874, 0, 0.7695], ["O", "2a", -0.0027, 0, 0.716], ["O", "2a", 0.3822, 0, 0.8409], ["I", "2a", 0.765, 0, 0.1035], ["Br", "2a", 0.6232, 0, 0.4781]], "relaxed_in": "r²SCAN+rVV10", "before_relaxation": {"source": "a calculated one from the Open Quantum Materials Database", "space_group": "Cm", "cell": {"a": 12.586, "b": 3.989, "c": 8.236, "beta": 121.31}, "sites": [["Pb", "2a", 0, 0, 0], ["Pb", "2a", 0.3877, 0, 0.5633], ["Cd", "2a", 0.1912, 0, 0.7706], ["O", "2a", 0.0018, 0, 0.717], ["O", "2a", 0.385, 0, 0.8418], ["I", "2a", 0.7612, 0, 0.1009], ["Br", "2a", 0.6317, 0, 0.4795]]}}, "notes_on_the_results": {"notes": ["Through its 3 O and 3 I, Pb1 shares a face with 1 Cd, edges with 4 Pb and 2 Cd, and corners with 4 Pb (Pb–I–Pb 138°) and 2 Cd. Through its 3 O and 3 Br, Pb2 shares a face with 1 Cd, edges with 4 Pb and 2 Cd, and corners with 4 Pb (Pb–Br–Pb 140°) and 2 Cd. Through its 2 O, 2 I and 2 Br, Cd shares faces with 2 Pb, edges with 4 Pb and 2 Cd, and corners with 4 Pb.", "The strongest bonds, judged by their lengths, form layers, and the shortest contact between those is Pb–I at 3.77 Å.", "The formation energy is relative to fcc Pb, hcp Cd, O₂ molecules, solid I₂ and solid Br₂.", "No moments survive from a start with parallel spins.", "The band gap is indirect, from the zone-boundary point k = (1, 0, 0) to the zone-boundary point k = (1, 0, −0.5). The least direct gap lies at a point near k = (1.06, 0, −0.27). Here k is in the reciprocal axes of the conventional cell."]}, "run_times": {"relaxation_and_ground_state": ["The learned potential PET-MAD, first guess at the structure, which DFT may not use (7 atoms): 9 s on 4 vCPUs (AMD EPYC).", "r²SCAN+rVV10 single point, 2 runs (7 atoms): 10 s (45 k-points) and 22 s (60 k-points, spin-polarised) on 4 vCPUs (Intel Xeon).", "r²SCAN+rVV10 relaxation (7 atoms, 60 k-points, 8 steps): 27 s on 4 vCPUs (Intel Xeon).", "r²SCAN+rVV10 relaxation (7 atoms, 240 k-points, 3 steps): 12 s on 16 vCPUs (AMD EPYC).", "r²SCAN+rVV10 single point with band energies (7 atoms, 60 k-points, bands at 115 k-points): 8 s on 16 vCPUs (AMD EPYC).", "r²SCAN+rVV10 single point with band energies, 2 runs (7 atoms, 60 k-points): 14 s (bands at 15 k-points) and 19 s (bands at 53 k-points) on 4 vCPUs (Intel Xeon).", "r²SCAN+rVV10+SOC single point with band energies, 2 runs (7 atoms, 45 k-points): 10 s (bands at 13 k-points) and 10 s (with a search for the band edges over many further k-points) on 16 vCPUs (AMD EPYC).", "Together these used 17 vCPU-minutes."]}}